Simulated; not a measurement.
{"formula": "Sr2Fe3O3Se2", "space_group": "Pbam", "property": "pair of antisites", "of": {"defect": "Fe and Sr on each other's sites", "charge": 0}, "method": {"name": "r²SCAN supercell, relaxed in a fixed cell", "program": "dft", "known_error": "It wasn't checked against measurement; in our tests larger cells changed it by up to 0.52 eV, and may change it by more where the two atoms aren't neighbours or leave their sites."}, "notes": ["Two nearby atoms of unlike elements, from among Fe and Sr, were exchanged in an antiferromagnetic supercell of 120 atoms that repeats every 12.9 Å, and all atoms were relaxed in the fixed cell.", "Only the neutral defect was calculated, though in a crystal with a gap a charged one may cost less.", "An element's sites are numbered in the order in which the structure lists them.", "The remaining notes are on the crystal's structure and ground state.", "r²SCAN can choose the wrong magnetic order, or give one to a crystal that really has none.", "r²SCAN puts the magnetic metals Cr, Fe and Co too low in energy beside many of their compounds, so this crystal's energy above the hull may be too high."], "caution": "The crystal's structure or ground state is in some doubt; see the notes after the results.", "structure": {"cell": {"a": 7.81, "b": 10.266, "c": 3.947}, "sites": [["Sr", "4g", 0.0914, 0.3493, 0], ["Fe", "2a", 0, 0, 0], ["Fe", "4h", 0.2435, 0.5868, 0.5], ["O", "2d", 0, 0.5, 0.5], ["O", "4g", 0.2329, 0.0824, 0], ["Se", "4h", 0.0988, 0.8348, 0.5]], "relaxed_in": "r²SCAN", "starting_structure": "a calculated one from the Open Quantum Materials Database"}, "values": {"energy_to_exchange_two_nearby_atoms_eV": 2.85}, "ground_state": {"method": "r²SCAN", "program": "dft", "energy_above_hull_meV_per_atom": 101, "magnetic_order": "antiferromagnetic"}, "notes_on_the_results": {"notes": ["The cheapest pair is Fe1–Sr (3.65 Å), whose exchange takes 2.85 eV.", "The mean distance to the atoms that were nearest to each site goes from 2.01 to 2.40 Å with Sr on Fe1's site (2 O) and from 2.71 to 2.31 Å with Fe on Sr's site (4 O, which end at 1.99 to 3.00 Å). Those atoms are each site's nearest before the swap, and needn't be so afterwards. The distances that shorten by 0.4 Å or more, to under 3.6 Å, are 1 Fe–Sr from 3.41 to 2.95 Å, 2 Fe–O from 2.61 to 2.00 Å, 2 Fe–Fe from 3.35 to 2.90 Å, 1 Fe–O from 2.76 to 2.22 Å and 1 O–O from 3.95 to 3.42 Å. One Fe atom moves by 0.7 Å.", "The exchanged atoms' moments: Fe +3.2 μB, against +3.2 on its own site. Each is counted in a sphere whose size follows the atom's shortest bond, so part of a change can come from that. The crystal's gap in r²SCAN is 0.91 eV, and the swap leaves no level deep in it, and no free electrons or holes.", "A learned potential (PET-OMat) gave DFT its first guesses, and found no other low minimum by pushing the atoms around this pair, leaving aside any in which it goes back. Also relaxed: Fe1–Sr (3.66 Å), at the same energy; Fe1–Sr (3.55 Å), 0.01 eV higher; Fe2–Sr (3.32 Å) from a pushed guess, 0.02 eV higher; another Fe1–Sr (3.55 Å), 0.06 eV higher; Fe2–Sr (3.35 Å) from a pushed guess, 0.12 eV higher; Fe2–Sr (3.36 Å), 0.14 eV higher; Fe2–Sr (3.60 Å) from a pushed guess, 0.15 eV higher; Fe2–Sr (3.57 Å) from a pushed guess, 0.16 eV higher; Fe2–Sr (3.33 Å), 0.18 eV higher; Fe2–Sr (3.32 Å) from its first guess, 0.19 eV higher; Fe2–Sr (3.59 Å), 0.21 eV higher; Fe2–Sr (3.60 Å) from its first guess, 0.22 eV higher; and 4 more.", "The remaining notes are on the crystal's structure and ground state.", "In its magnetic order, a distortion shifts atoms by up to 0.04 Å, which is averaged out in the structure that is given.", "Without a U, the gap in r²SCAN of a compound with moments on an open d shell can be several times too narrow."]}, "run_times": {"this_property": ["The learned potential PET-OMat, relaxations of a supercell with an antisite pair (120 atoms, 13 defect positions): 88 s on 16 vCPUs (Intel Xeon).", "r²SCAN relaxation in a fixed cell, 20 runs (120 atoms, 6 k-points, spin-polarised): from 5.0 min (5 steps) to 17 min (9 steps) on 16 vCPUs (Intel Xeon), summing to 3.0 h.", "r²SCAN single point, 26 runs (spin-polarised): from 27 s (40 atoms, 18 k-points) to 28 min (120 atoms, 3×3×3 k-mesh) on 16 vCPUs (Intel Xeon), summing to 4.4 h.", "Together these used 118 vCPU-hours.", "Its runs, timed or not, include those on the perfect crystal."]}}